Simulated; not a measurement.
{"formula": "PbTiO3", "space_group": "C2/m", "property": "refractive index and optical absorption", "method": {"name": "r²SCAN+rVV10 by independent particles, moved to HSE06's gap, without excitons, local fields, phonons or spin–orbit coupling", "program": "dft", "known_error": "In our tests on 54 crystals with direct gaps over 1.2 eV, it missed the refractive index measured below the gap by 3% on average, while Abbe numbers were about a quarter too high, and absorption near the edge was often only half the measured."}, "notes": ["Local fields would lower the index and the absorption most for light polarised perpendicular to its layers. In our tests on four layered semiconductors, that index less the one within the layers was 0.2 to 0.6 too high, so a large birefringence may be half the real one, and a small one many times too small or of the wrong sign. If p, d or f levels of Pb form a band edge, spin–orbit coupling mixes them, which can brighten a weak or forbidden transition, though not one that parity forbids, and can shrink the spread between polarisations.", "The onsets share the error of HSE06's gap. In our tests on 25 oxides of early transition metals to which it gave 2 to 4 eV, HSE06 missed the measured gap, mostly an edge of absorption, by 0.4 eV on average, and was usually too wide.", "Coordinates of k are in the reciprocal axes of the conventional cell.", "The remaining notes are on the crystal's structure and ground state.", "The gap in r²SCAN+rVV10 is typically 20 to 30% too narrow, by our tests.", "With spin–orbit coupling a gap in r²SCAN+rVV10 is usually too narrow, so it needn't be nearer the real one than the gap without."], "caution": "Some of these results are doubtful; see the notes after them.", "values": {"refractive_index_at_long_wavelengths": 2.24, "electronic_permittivity": 5.04, "refractive_index_at_589_nm": 2.34, "refractive_index_at_589_nm_by_polarisation": {"nearly perpendicular to the ab plane": 2.27, "along b": 2.32, "at 8° from a": 2.42}, "birefringence_at_long_wavelengths": 0.133, "birefringence_at_589_nm": 0.156, "abbe_number": 19, "onset_of_direct_absorption_at_1_per_μm_eV": 3.83, "onset_above_band_gap_eV": 0.38, "onset_of_direct_absorption_at_10_per_μm_eV": 4.34, "direct_absorption_at_589_nm_per_μm": 0, "efficiency_of_an_ideal_solar_cell_0.5_μm_thick_by_direct_absorption_percent": 0.2}, "measured": ["Measured on PbTiO3 (P4mm): electronic permittivity 7 (300 K).", "Measured on PbTiO3 (P4mm): electronic permittivity 6.25.", "Measured on PbTiO3 (P4mm): refractive index 2.6977 (at 589 nm).", "Measured on PbTiO3 (P4mm): refractive index 2.793 (at 488 nm, in the basal plane, 298 K).", "Measured on PbTiO3 (P4mm): refractive index 2.668 (ceramic, at 633 nm).", "Measured on PbTiO3 (P4mm): refractive index 2.5637 (at 1152 nm, in the basal plane, 298 K).", "Measured on PbTiO3 (P4mm): refractive index 2.668 (ceramic, at 633 nm, 300 K, ellipsometry)."], "structure": {"cell": {"a": 13.929, "b": 3.514, "c": 6.817, "beta": 113.31}, "sites": [["Pb", "4i", 0.1072, 0, 0.308], ["Ti", "4i", 0.3415, 0, 0.1669], ["O", "4i", 0.1814, 0, 0.9575], ["O", "4i", 0.3224, 0, 0.4108], ["O", "4i", 0.4804, 0, 0.2355]], "relaxed_in": "r²SCAN+rVV10", "starting_structure": "a calculated one from the Alexandria database"}, "ground_state": {"method": "r²SCAN+rVV10", "program": "dft", "energy_above_hull_meV_per_atom": 127, "magnetic_order": "none"}, "notes_on_the_results": {"notes": ["Every transition is moved up by 0.79 eV, which makes the least direct gap 3.75 eV, as in HSE06. The band gap in HSE06 is 3.45 eV, and without phonons nothing is absorbed between the two.", "The transition across r²SCAN+rVV10's least direct gap, at a point near k = (0.92, 0.41, −0.01), is weak: its Kane energy 2|p|²/m is 0.22 eV, as a mean over polarisations. The first transition at that point whose mean Kane energy is 1 eV or more lies 0.79 eV higher.", "Some polarisation reaches 1 per μm at 3.75 eV, and at 4.00 eV all of them do, a spread of 0.25 eV. The first polarisation lies along b and the last at 43° from c, 90° apart.", "Up to 11 eV, the mean ε₂, smoothed by 0.1 eV, has peaks of 6.0 at 5.2 eV and 7.8 at 7.6 eV.", "Spin–orbit coupling, which is left out, narrows the least direct gap by 0.19 eV, and may move the onsets by as much.", "The remaining notes are on the crystal's structure and ground state.", "The crystal lies 127 meV per atom above another structure of this formula, a measured one (COD 2107521) in space group P4mm."]}, "run_times": {"this_property": ["HSE06 single point with band energies (10 atoms, 80 k-points, bands at 5 k-points): 16 s on 16 vCPUs (AMD EPYC).", "r²SCAN+rVV10 single point with independent-particle optics (10 atoms, 108 k-points, 87 bands, k·p interpolation between the k-points): 42 s on 4 vCPUs (AMD EPYC).", "r²SCAN+rVV10 single point with independent-particle optics (10 atoms, 108 k-points, 1 k-point for the optics, 27 empty bands): 22 s on 4 vCPUs (AMD EPYC).", "Together these used 8.5 vCPU-minutes."]}}